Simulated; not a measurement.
{"formula": "PdS2", "space_group": "Pbca", "property": "relaxed structure and ground state", "method": {"name": "r²SCAN", "program": "ABINIT 10.8.3", "in_general": "The crystal is relaxed with density functional theory in ABINIT, a plane-wave PAW code, using r²SCAN, a meta-GGA functional, with spin. DFT starts from a learned potential's guess (PET-MAD or PET-OMat) where that lies near the starting structure, and from the starting structure too where the guess goes far. A few collinear magnetic orders are tried wherever a moment survives, and the relaxation keeps the starting symmetry unless such an order lowers it. All this is at 0 K, for perfectly ordered crystals, without zero-point energy, spin–orbit coupling, a Hubbard U or long-range dispersion forces. ABINIT's PAW files are the JTH set, which was made with PBE."}, "structure": {"cell": {"a": 5.487, "b": 5.576, "c": 7.901}, "sites": [["Pd", "4a", 0, 0, 0], ["S", "8c", 0.1047, 0.1106, 0.4212]], "relaxed_in": "r²SCAN", "starting_structure": "a measured one from the Crystallography Open Database", "before_relaxation": {"space_group": "Pbca", "cell": {"a": 5.46, "b": 5.541, "c": 7.531}, "sites": [["Pd", "4a", 0, 0, 0], ["S", "8c", 0.107, 0.112, 0.425]]}}, "values": {"volume_Å3_per_atom": 20.14, "density_g_per_cm3": 4.69, "formation_energy_eV_per_atom": -0.34, "band_gap_eV": 0.35, "least_direct_gap_eV": 1.17, "magnetic_order": "none"}, "measured": ["Measured at an unlisted temperature: a = 5.460 Å, b = 5.541 Å and c = 7.531 Å (Grønvold and Røst, Acta Crystallographica 10, 329, 1957; COD 2310589). The relaxed volume is 6.1% larger. In the measured cell, the relaxed fractional coordinates put every atom within 0.04 Å of its measured place."], "notes_on_the_results": {"notes": ["Relaxed PdS₂: space group Pbca, 12 atoms in the primitive cell, 20.14 Å³ per atom, 4.69 g/cm³", "Neighbours: Pd has 4 S (2 at 2.33 and 2 at 2.34 Å) [PdS₄ square, angles 87 to 93°]. S has 1 S at 2.09 Å and 2 Pd at 2.33 and 2.34 Å. The shortest Pd–Pd distance is 3.91 Å.", "The strongest bonds, judged by their lengths, form layers, and the shortest contact between those is Pd–S at 3.43 Å.", "Formation energy: −0.340 eV per atom, from fcc Pd (space group Fm-3m, ferromagnetic in r²SCAN, unlike the real metal; the moments lower it by about 10 meV per atom) and orthorhombic S₈ (space group Fddd).", "Magnetism: no moments survive from a start with parallel spins.", "Band gap (r²SCAN): 0.35 eV, indirect, from Γ to a point near k = (0.4, 0.46, 0). The least direct gap is 1.17 eV, at a point near k = (0.27, 0.01, 0). Here k is in the reciprocal axes of the conventional cell."]}, "run_times": {"this_calculation": ["ABINIT, r²SCAN single point, 2 runs (12 atoms): 3.2 min (24 k-points, spin-polarised, light settings) and 4.7 min (128 k-points) on 16 vCPUs (AMD EPYC).", "The learned potential PET-OMat, finite-difference Hessian to precondition DFT's relaxation, 2 runs (12 atoms): 8 to 13 s each on 4 vCPUs (AMD EPYC).", "ABINIT, r²SCAN relaxation, 2 runs (12 atoms, 3 steps): 5.8 min (36 k-points) and 9.3 min (90 k-points) on 16 vCPUs (AMD EPYC).", "ABINIT, r²SCAN single point with band energies (12 atoms, 90 k-points, bands at 181 k-points): 6.8 min on 16 vCPUs (AMD EPYC).", "Together these used 8.0 vCPU-hours."]}}